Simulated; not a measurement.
{"formula": "Na4(BrO3)(ClO3)3", "space_group": "R3", "property": "effective masses", "method": {"name": "r²SCAN without spin–orbit coupling or phonons, as the bare bands' conductivity masses, averaged over each edge's carriers at 300 K", "program": "The DFT code and BoltzTraP2 26.3.1"}, "notes": ["A carrier's mass is the harmonic mean over directions.", "The distance to the next band is the least at one k-point, among the states within 0.1 eV of the edge.", "Values are capped at 50 mₑ. A heavier mass is only rough, and the interpolation's noise can make it far too light.", "Coordinates of k are in the reciprocal axes of the conventional cell.", "The remaining notes are on the crystal's structure and ground state.", "The gap in r²SCAN is typically 20 to 30% too narrow, by our tests."], "caution": "Some of these results are doubtful; see the notes after them.", "structure": {"cell": {"a": 9.342, "c": 11.306}, "sites": [["Na", "3a", 0, 0, 0], ["Na", "9b", 0.0523, 0.4553, 0.092], ["Br", "3a", 0, 0, 0.6643], ["Cl", "9b", 0.1109, 0.721, 0.872], ["O", "9b", 0.0057, 0.8004, 0.8652], ["O", "9b", 0.1619, 0.7312, 0.9983], ["O", "9b", 0.1715, 0.4356, 0.8027], ["O", "9b", 0.1788, 0.0407, 0.6043]], "relaxed_in": "r²SCAN", "starting_structure": "a calculated one from the Materials Project"}, "values": {"electron_mass_mₑ": 20, "electron_masses_by_direction_mₑ": {"in the ab plane": 15, "along c": "over 50"}, "electron_density_of_states_mass_mₑ": 22, "effective_density_of_conduction_states_at_300_K_per_cm3": 2.7e+21, "conduction_bottom_at": "zone-boundary point k = (0.5, 0, 0.5)", "distance_to_the_next_conduction_band_eV": 0.0, "hole_mass_mₑ": 10, "hole_masses_by_direction_mₑ": {"in the ab plane": 9.0, "along c": 13}, "hole_density_of_states_mass_mₑ": 20, "effective_density_of_valence_states_at_300_K_per_cm3": 2.2e+21, "valence_top_at": "zone-boundary point k = (0.5, 0, 0.5)", "distance_to_the_next_valence_band_eV": 0.01}, "ground_state": {"method": "r²SCAN", "program": "dft", "energy_above_hull_meV_per_atom": 125, "magnetic_order": "none"}, "notes_on_the_results": {"notes": ["Electrons, whose edge lies at the zone-boundary point k = (0.5, 0, 0.5): 14.9 mₑ in the ab plane and 55 along c, with a harmonic mean of 19.7. Their density-of-states mass, with all bands and valleys, is 22.4 mₑ. At the edge's own wavevector, the next band lies 0.07 eV higher. Among the states within 0.1 eV of the edge, that vertical distance falls to zero."], "on_the_method": {"known_error": "We have no test on bands as narrow as its electrons' and holes', whose masses depend strongly on the functional, and whose real carriers often hop as small polarons."}}, "run_times": {"this_property": ["r²SCAN single point with band energies, 4 runs (20 atoms, 32 k-points): from 15 s (bands at 35 k-points) to 67 s (bands at 320 k-points) on 16 vCPUs (Intel Xeon), summing to 3.0 min.", "r²SCAN single point with band energies, 2 runs (20 atoms, 32 k-points): 12 s (bands at 3 k-points) and 13 s (bands at 1 k-point) on 4 vCPUs (Intel Xeon).", "BoltzTraP2, band interpolation and Boltzmann transport (20 atoms, 9 bands, 267 irreducible k-points): 6 s on 4 vCPUs (AMD EPYC).", "Together these used 50 vCPU-minutes."]}}